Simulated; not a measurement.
{"formula": "SrHgGeSe4", "space_group": "Ama2", "property": "effective masses", "method": {"name": "r²SCAN+rVV10 without spin–orbit coupling or phonons, as the bare bands' conductivity masses, averaged over each edge's carriers at 300 K", "program": "The DFT code and BoltzTraP2 26.3.1", "known_error": "In our tests against HSE06 with spin–orbit coupling, r²SCAN's mean masses were 8% off for the electrons of 12 semiconductors and 13% off for the holes of nine, which were mostly too light."}, "notes": ["A carrier's mass is the harmonic mean over directions.", "The distance to the next band is the least at one k-point, among the states within 0.1 eV of the edge.", "Spin–orbit coupling on its heavy atoms can change the masses markedly.", "Coordinates of k are in the reciprocal axes of the conventional cell.", "The remaining notes are on the crystal's structure and ground state.", "The gap in r²SCAN+rVV10 is typically 20 to 30% too narrow, by our tests."], "values": {"electron_mass_mₑ": 0.48, "electron_masses_by_direction_mₑ": {"along c": 0.4, "along a": 0.42, "along b": 0.72}, "electron_density_of_states_mass_mₑ": 0.48, "effective_density_of_conduction_states_at_300_K_per_cm3": 8.3e+18, "conduction_bottom_at": "zone-boundary point k = (0, 1, 0)", "distance_to_the_next_conduction_band_eV": 0.76, "hole_mass_mₑ": 0.64, "hole_masses_by_direction_mₑ": {"along b": 0.32, "along c": 0.91, "along a": 2.4}, "hole_density_of_states_mass_mₑ": 0.84, "effective_density_of_valence_states_at_300_K_per_cm3": 1.9e+19, "valence_top_at": "zone-boundary point k = (0, 1, 0)", "distance_to_the_next_valence_band_eV": 0.12}, "structure": {"cell": {"a": 10.827, "b": 10.739, "c": 6.687}, "sites": [["Sr", "4a", 0, 0, 0], ["Hg", "4b", 0.25, 0.1675, 0.4406], ["Ge", "4b", 0.25, 0.2821, 0.9834], ["Se", "4b", 0.25, 0.0896, 0.8022], ["Se", "4b", 0.25, 0.4357, 0.7379], ["Se", "8c", 0.0755, 0.2709, 0.1973]], "relaxed_in": "r²SCAN+rVV10", "starting_structure": "a measured one from the Crystallography Open Database"}, "ground_state": {"method": "r²SCAN+rVV10", "program": "dft", "energy_above_hull_meV_per_atom": 0, "magnetic_order": "none"}, "run_times": {"this_property": ["r²SCAN+rVV10 single point with band energies, 6 runs (14 atoms, 32 k-points): from 16 s (bands at 32 k-points) to 72 s (bands at 320 k-points) on 16 vCPUs (AMD EPYC), summing to 4.6 min.", "BoltzTraP2, band interpolation and Boltzmann transport (14 atoms, 5 bands, 593 irreducible k-points): 11 s on 4 vCPUs (Intel Xeon).", "Together these used 74 vCPU-minutes."]}}